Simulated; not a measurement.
{"formula": "ZnBe2Te3", "space_group": "Cc", "property": "refractive index and optical absorption", "method": {"name": "r²SCAN by independent particles, moved to HSE06's gap, without excitons, local fields, phonons or spin–orbit coupling", "program": "dft", "known_error": "In our tests on 54 crystals with direct gaps over 1.2 eV, it missed the refractive index measured below the gap by 3% on average, while Abbe numbers were about a quarter too high, and absorption near the edge was often only half the measured."}, "notes": ["If p, d or f levels of Te form a band edge, spin–orbit coupling mixes them, which can brighten a weak or forbidden transition, though not one that parity forbids.", "The onsets share the error of HSE06's gap. In our tests on 150 semiconductors to which it gave 1 to 4 eV, HSE06 missed the measured gap by 0.3 eV on average, and was up to about 1 eV too narrow in ionic ones.", "Coordinates of k are in the reciprocal axes of the conventional cell.", "The remaining notes are on the crystal's structure and ground state.", "The gap in r²SCAN is typically 20 to 30% too narrow, by our tests.", "With spin–orbit coupling a gap in r²SCAN is usually too narrow, so it needn't be nearer the real one than the gap without."], "caution": "Some of these results are doubtful; see the notes after them.", "structure": {"cell": {"a": 7.108, "b": 12.336, "c": 7.1, "beta": 109.23}, "sites": [["Zn", "4a", 0, 0.0858, 0], ["Be", "4a", 0.0001, 0.4168, 0.0008], ["Be", "4a", 0.0013, 0.2537, 0.5013], ["Te", "4a", 0.1082, 0.4181, 0.3688], ["Te", "4a", 0.1329, 0.26, 0.8704], ["Te", "4a", 0.1369, 0.0931, 0.39]], "relaxed_in": "r²SCAN", "starting_structure": "a calculated one from the Alexandria database"}, "values": {"refractive_index_at_long_wavelengths": 2.65, "electronic_permittivity": 7.04, "refractive_index_at_589_nm": 2.83, "refractive_index_at_589_nm_by_polarisation": {"at 17° from c": 2.82, "along b": 2.84, "at 36° from a": 2.84}, "birefringence_at_long_wavelengths": 0.017, "birefringence_at_589_nm": 0.022, "abbe_number": 12, "onset_of_direct_absorption_at_1_per_μm_eV": 3.5, "onset_above_band_gap_eV": 0.73, "onset_of_direct_absorption_at_10_per_μm_eV": 3.85, "direct_absorption_at_589_nm_per_μm": 0, "efficiency_of_an_ideal_solar_cell_0.5_μm_thick_by_direct_absorption_percent": 1.1}, "ground_state": {"method": "r²SCAN", "program": "dft", "energy_above_hull_meV_per_atom": 10, "magnetic_order": "none"}, "notes_on_the_results": {"notes": ["Every transition is moved up by 0.36 eV, which makes the least direct gap 3.14 eV, as in HSE06. The band gap in HSE06 is 2.77 eV, and without phonons nothing is absorbed between the two.", "The transition across r²SCAN's least direct gap, at the zone-boundary point k = (0, 1, 0), is forbidden or nearly so: its Kane energy 2|p|²/m is under 0.01 eV. The first transition at that point whose mean Kane energy is 1 eV or more lies 0.42 eV higher.", "Direct absorption that is under 1 per μm, but can still matter in a thick piece, begins at the least direct gap of 3.14 eV.", "The polarisations' onsets lie close together: their spread, from where one reaches 1 per μm to where all do, is 0.04 eV.", "Up to 10 eV, the mean ε₂, smoothed, has a peak of 20 at 5.5 eV.", "Sunlight (AM1.5G) offers 3.3 mA/cm² above the band gap of 2.77 eV, of which a film 500 nm thick on a mirror, with no reflection at its front, absorbs 0.5. With only the radiative loss of a perfect absorber with that gap, a film's efficiency would be 1.1%. That counts only direct absorption. With so indirect a gap a real film also absorbs with a phonon's help, as silicon does, and could be far more efficient.", "Spin–orbit coupling, which is left out, narrows the least direct gap by 0.24 eV, and may move the onsets by as much. A solar cell's efficiency could be far from this one."]}, "run_times": {"this_property": ["HSE06 single point with band energies (12 atoms, 36 k-points, bands at 3 k-points): 70 s on 16 vCPUs (AMD EPYC).", "r²SCAN single point with independent-particle optics, 2 runs (12 atoms, 4×4×4 k-mesh): 15 s (1 k-point for the optics, 25 empty bands) and 15 min (55 empty bands) on 4 vCPUs (AMD EPYC).", "Together these used 78 vCPU-minutes."]}}